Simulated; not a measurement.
{"material": "amorphous In₄₄Sn₃₆Zn₂₀ oxide", "family": "amorphous oxide semiconductors", "design": {"base": "In", "second": "Zn", "second_percent": 20, "third": "Sn", "third_percent": 36, "fourth": null, "fourth_percent": 0}, "nominal_atomic_percent": {"In": 17.05, "O": 61.24, "Sn": 13.95, "Zn": 7.75}, "method": "One cell of this glass, which learned potentials quenched from the melt and DFT then relaxed. One cell's values scatter about the glass's. Springs kept the hot anions from pairing. So fast a quench leaves more disorder than a real glass has, and the composition may really crystallise or unmix. VASP then calculated the cells in r²SCAN+rVV10 at one k-point, without spin. A cell counts as relaxed if no force is over 0.15 eV/Å. A learned potential proposes how the ions follow a strain or a field, and directions in which it slides are pinned. That can leave one cell's modulus a fifth too high. The moduli are Voigt's averages, an upper bound. Neighbours are counted within 1.32 times the cation's usual distance to its three nearest anions, and their means are over the cations. The mean bond length averages each kind of bond's median. The formation energy is from the elements' crystals and molecules, whose runs had their own cutoff and k-meshes, with no correction. The electrons' responses are plain r²SCAN's. The spectrum is of independent electrons on a finer mesh, with the empty bands raised by HSE06's shift. Tauc's line is fitted where α is 30,000 to 200,000 per cm, and no gap is given where it ends well below the cells' lowest transitions. The index is at 633 nm, from ε∞ in a finite field, with that spectrum's dispersion.", "check_against_measurements": {"summary": "Against measurements on dense films and bulk glasses of oxides and oxynitrides, this method's mean error, and its root-mean-square error in a change, were: density 1% low and 5% (45 cases); Young's modulus 18% low and 21% (29 cases); index 1% high and 3% (34 cases); dielectric constant κ 3% low and 37% (76 cases); Tauc gap 13% low and 23% (31 cases, and 1 with no value). Over amorphous materials of all sorts, they were 1% high and 2% for 50 bond lengths, and 1% high and 13% for 53 coordination numbers. No formation energy or thermal conductivity was compared.", "properties": {"density": {"bar": "met", "least_change_taken_as_resolved": "12%"}, "Young's modulus": {"bar": "missed, with an error in a change of 21% (23% among films), against a bar of 11% and 64% for predicting no change", "least_change_taken_as_resolved": "26%"}, "refractive index": {"bar": "missed, with an error in a change of 4.1% among films, against a bar of 3.5% and 19% for predicting no change", "least_change_taken_as_resolved": "7%"}, "dielectric constant κ": {"bar": "missed, with an error in a change of 37% (45% among films), against a bar of 15% and 90% for predicting no change", "least_change_taken_as_resolved": "57%"}, "mean bond length": {"bar": "missed, with an error in a change of 2.7% among films, against a bar of 2% and 22% for predicting no change", "least_change_taken_as_resolved": "4%"}, "mean coordination number": {"bar": "missed, with an error in a change of 13% (15% among films), against a bar of 10% and 69% for predicting no change", "least_change_taken_as_resolved": "17%"}}}, "atoms_in_the_cell": {"In": 18, "O": 63, "Sn": 14, "Zn": 8}, "density_g_per_cm3": 6.433, "youngs_modulus_gpa": 90.562, "mean_coordination": 5.325, "mean_bond_length_angstrom": 2.095, "formation_energy_ev_per_atom": -1.715, "bulk_modulus_gpa": 108.482, "shear_modulus_gpa": 33.274, "failures": [], "structure_from_the_learned_potential": {"cubic_cell_side_angstrom": 11.081, "positions_angstrom": {"In": [[2.715, 2.677, 10.53], [7.811, 5.334, 7.634], [8.369, 7.512, 10.562], [10.364, 3.302, 5.426], [8.046, 7.789, 5.131], [5.66, 10.521, 4.401], [6.291, 2.961, 9.592], [9.894, 6.666, 2.367], [0.457, 3.511, 2.323], [5.416, 0.379, 0.65], [0.75, 7.542, 8.786], [8.585, 0.382, 10.526], [4.301, 3.69, 2.067], [1.029, 0.36, 8.593], [8.857, 9.42, 8.148], [5.943, 2.765, 5.26], [8.463, 10.015, 2.132], [4.761, 6.006, 10.339]], "O": [[1.435, 7.257, 4.395], [1.545, 0.889, 10.623], [0.466, 3.794, 0.142], [1.683, 2.426, 8.562], [3.227, 7.392, 10.213], [1.158, 2.643, 4.646], [3.394, 3.674, 6.652], [7.758, 0.234, 7.554], [6.666, 1.234, 4.104], [7.45, 0.67, 1.293], [4.133, 2.972, 4.106], [0.277, 10.599, 4.524], [4.285, 2.874, 9.091], [1.308, 1.471, 2.456], [10.041, 0.37, 8.794], [3.92, 10.044, 0.187], [10.573, 4.897, 3.736], [9.852, 1.358, 6.145], [10.099, 3.531, 7.542], [5.044, 5.594, 2.317], [1.563, 9.58, 1.89], [1.555, 9.462, 9.044], [6.378, 4.707, 5.811], [5.689, 9.883, 6.352], [9.92, 8.0, 9.252], [0.954, 4.755, 6.07], [8.893, 8.206, 1.4], [7.813, 9.729, 4.172], [6.695, 3.566, 2.417], [0.636, 6.45, 1.382], [3.794, 0.095, 8.618], [3.578, 8.091, 7.393], [6.343, 0.864, 9.849], [9.556, 2.917, 1.595], [10.016, 10.736, 0.756], [3.248, 4.6, 0.177], [7.313, 3.176, 7.773], [8.645, 2.435, 9.979], [3.42, 10.733, 3.91], [6.467, 6.972, 0.197], [5.6, 6.039, 8.223], [5.94, 7.546, 5.189], [2.09, 0.712, 6.49], [3.661, 5.855, 5.278], [8.485, 3.125, 4.521], [8.754, 5.365, 9.495], [5.474, 10.086, 2.356], [9.341, 0.638, 3.223], [3.618, 7.734, 2.834], [9.97, 7.722, 4.212], [9.585, 9.37, 6.224], [8.848, 5.495, 0.939], [6.065, 4.401, 10.978], [7.764, 6.327, 3.234], [9.044, 5.786, 5.941], [5.521, 9.148, 8.883], [2.268, 4.558, 2.882], [7.61, 7.7, 7.33], [0.622, 7.58, 6.706], [4.117, 1.964, 0.944], [7.913, 9.591, 10.01], [1.184, 5.606, 9.137], [5.199, 1.442, 6.711]], "Sn": [[1.831, 0.753, 4.434], [3.412, 1.893, 7.531], [10.943, 6.254, 5.302], [9.567, 4.034, 10.848], [3.526, 9.523, 2.139], [9.329, 10.924, 5.035], [2.614, 4.141, 4.854], [3.537, 9.199, 9.4], [5.807, 11.037, 8.03], [8.94, 1.919, 7.886], [8.045, 2.137, 2.757], [6.88, 5.469, 1.543], [0.767, 0.098, 1.142], [5.582, 7.963, 7.17]], "Zn": [[2.589, 7.356, 5.983], [2.05, 6.676, 2.616], [1.563, 5.582, 11.028], [0.832, 4.136, 8.019], [4.696, 5.092, 6.818], [7.83, 4.913, 4.476], [4.878, 6.67, 3.882], [0.408, 8.86, 5.135]]}}, "structure_relaxed_by_dft": {"cubic_cell_side_angstrom": 11.073, "positions_angstrom": {"In": [[2.689, 2.686, 10.539], [7.809, 5.32, 7.619], [8.346, 7.517, 10.53], [10.359, 3.306, 5.415], [8.051, 7.8, 5.146], [5.659, 10.512, 4.397], [6.281, 2.963, 9.563], [9.878, 6.665, 2.363], [0.457, 3.534, 2.294], [5.404, 0.378, 0.634], [0.75, 7.552, 8.777], [8.572, 0.394, 10.515], [4.321, 3.671, 2.086], [1.027, 0.36, 8.593], [8.855, 9.426, 8.143], [5.981, 2.758, 5.304], [8.422, 9.999, 2.111], [4.76, 5.993, 10.334]], "O": [[1.433, 7.242, 4.385], [1.536, 0.883, 10.621], [0.484, 3.766, 0.113], [1.669, 2.426, 8.56], [3.207, 7.373, 10.21], [1.177, 2.636, 4.687], [3.402, 3.676, 6.667], [7.745, 0.238, 7.536], [6.688, 1.225, 4.131], [7.427, 0.683, 1.29], [4.165, 2.971, 4.13], [0.271, 10.6, 4.523], [4.268, 2.868, 9.107], [1.275, 1.481, 2.47], [10.031, 0.371, 8.779], [3.911, 10.026, 0.185], [10.569, 4.884, 3.735], [9.828, 1.365, 6.125], [10.082, 3.534, 7.533], [5.042, 5.59, 2.307], [1.563, 9.574, 1.888], [1.553, 9.461, 9.04], [6.391, 4.719, 5.818], [5.682, 9.87, 6.351], [9.918, 8.015, 9.253], [0.965, 4.763, 6.077], [8.899, 8.202, 1.373], [7.796, 9.713, 4.156], [6.688, 3.559, 2.399], [0.635, 6.39, 1.405], [3.789, 0.089, 8.62], [3.577, 8.074, 7.396], [6.334, 0.866, 9.837], [9.546, 2.915, 1.574], [9.994, 10.728, 0.749], [3.262, 4.603, 0.178], [7.302, 3.158, 7.734], [8.633, 2.445, 9.955], [3.422, 10.735, 3.898], [6.454, 6.976, 0.188], [5.598, 6.029, 8.234], [5.952, 7.532, 5.198], [2.098, 0.692, 6.497], [3.665, 5.851, 5.27], [8.475, 3.134, 4.51], [8.742, 5.365, 9.478], [5.482, 10.069, 2.348], [9.335, 0.634, 3.203], [3.625, 7.725, 2.83], [9.963, 7.719, 4.204], [9.561, 9.369, 6.209], [8.85, 5.485, 0.929], [6.082, 4.394, 10.963], [7.749, 6.34, 3.215], [9.036, 5.792, 5.93], [5.512, 9.134, 8.888], [2.283, 4.534, 2.887], [7.612, 7.697, 7.35], [0.614, 7.586, 6.701], [4.101, 1.956, 0.951], [7.887, 9.596, 10.002], [1.13, 5.612, 9.143], [5.193, 1.439, 6.724]], "Sn": [[1.833, 0.751, 4.447], [3.405, 1.893, 7.541], [10.937, 6.251, 5.303], [9.572, 4.033, 10.819], [3.527, 9.514, 2.138], [9.31, 10.92, 5.014], [2.626, 4.129, 4.862], [3.527, 9.187, 9.397], [5.799, 11.022, 8.03], [8.933, 1.916, 7.872], [8.04, 2.136, 2.749], [6.879, 5.469, 1.529], [0.75, 0.101, 1.151], [5.584, 7.951, 7.176]], "Zn": [[2.586, 7.351, 5.976], [2.075, 6.629, 2.624], [1.59, 5.598, 11.015], [0.831, 4.139, 8.017], [4.696, 5.102, 6.811], [7.819, 4.926, 4.457], [4.898, 6.661, 3.88], [0.408, 8.856, 5.12]]}}, "run_times": ["melt and quench on the learned potential PET-MAD-S 1.6 (with VASP's single points, to correct its pressure), 6 runs (96 to 103 atoms): 3,575 to 8,515 s each on 16 vCPUs (AMD EPYC, Intel Xeon).", "r²SCAN+rVV10 relaxation in VASP, 6 runs (96 to 103 atoms): 877 to 3,654 s each on 16 vCPUs (AMD EPYC, Intel Xeon).", "r²SCAN response to a field in VASP, 4 runs (96 to 103 atoms): 2,201 to 3,835 s each on 16 vCPUs (AMD EPYC).", "r²SCAN+rVV10 force constants in VASP, 4 runs (96 to 103 atoms): 1,629 to 3,759 s each on 16 vCPUs (AMD EPYC, Intel Xeon).", "r²SCAN+rVV10 elastic constants in VASP, 6 runs (96 to 103 atoms): 2,590 to 3,371 s each on 16 vCPUs (AMD EPYC, Intel Xeon).", "HSE06 levels in VASP, 4 runs (96 to 103 atoms): 298 to 613 s each on 16 vCPUs (AMD EPYC, Intel Xeon).", "r²SCAN optical spectrum in VASP, 4 runs (96 to 103 atoms): 1,087 to 2,423 s each on 16 vCPUs (AMD EPYC, Intel Xeon)."]}